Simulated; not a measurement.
{"formula": "YbGa4Ge2", "space_group": "I4cm", "property": "plasma frequency and Fermi velocity", "method": {"name": "r²SCAN", "program": "The DFT code and BoltzTraP2 26.3.1", "known_error": "In our tests on 28 metals, its plasma frequencies missed the measured ones by 13% in the median and were mostly too high, most of all in the magnets Fe and FeSn, at 1.7 and 2.6 times the measured."}, "notes": ["BoltzTraP2 interpolated the bands from 444 irreducible k-points. The sums over the Fermi surface are at 300 K, without spin–orbit coupling. The plasma frequency is Drude's, unscreened. All electrons are taken to have one mean free path λ, which isn't calculated. Correlations that make electrons heavier are left out.", "The remaining notes are on the crystal's structure and ground state.", "r²SCAN binds trivalent Yb too weakly, by about 0.6 eV for each Yb atom beyond its usual error, and divalent YbCl₂ by 0.4, in our tests against measurement. It also puts Yb's filled 4f levels too high, which narrows the gap of a compound of divalent Yb or closes it."], "caution": "The crystal's structure or ground state is in some doubt; see the notes after the results.", "values": {"plasma_frequency_eV": 4.22, "rms_fermi_velocity_1e5_m_per_s": 6.0, "resistivity_times_mean_free_path_1e-16_ohm_m2": 18.3, "lowest_plasma_frequency_eV": 2.46, "highest_plasma_frequency_eV": 4.87, "resistivity_times_mean_free_path_along_best_axis_1e-16_ohm_m2": 14.1, "resistivity_times_mean_free_path_along_worst_axis_1e-16_ohm_m2": 44.2}, "structure": {"cell": {"a": 6.067, "c": 15.02}, "sites": [["Yb", "4b", 0.5, 0, 0], ["Ga", "4a", 0, 0, 0.0808], ["Ga", "4a", 0, 0, 0.413], ["Ga", "8c", 0.3287, 0.8287, 0.1673], ["Ge", "8c", 0.1584, 0.6584, 0.8304]], "relaxed_in": "r²SCAN", "starting_structure": "a calculated one from the Materials Project"}, "ground_state": {"method": "r²SCAN", "program": "dft", "energy_above_hull_meV_per_atom": 91, "magnetic_order": "none"}, "notes_on_the_results": {"notes": ["The plasma frequency is 4.87 eV in the ab plane and 2.46 along c, with a root mean square of 4.22. On their own k-mesh, these sums have 0.37 states per eV and atom at the Fermi level.", "The resistivity times λ is 14.1 × 10⁻¹⁶ Ω m² in the ab plane and 44.2 along c, with a harmonic mean of 18.3.", "The remaining notes are on the crystal's structure and ground state.", "The crystal's relaxation moved far from the starting structure."]}, "run_times": {"this_property": ["r²SCAN single point with band energies, 7 runs (14 atoms, 200 k-points): from 13 s (bands at 34 k-points) to 65 s (bands at 444 k-points) on 16 vCPUs (AMD EPYC), summing to 4.7 min.", "BoltzTraP2, band interpolation and Boltzmann transport, 4 runs (14 atoms, 9 bands): from 7 s (34 irreducible k-points) to 11 s (444 irreducible k-points) on 4 vCPUs (AMD EPYC), summing to 37 s.", "Together these used 77 vCPU-minutes."]}}